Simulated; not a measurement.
{"formula": "Li3Ba2US6", "space_group": "C2/m", "property": "magnetic ground state among collinear orders", "method": {"name": "r²SCAN+rVV10", "program": "dft", "known_error": "On compounds of Ce, Yb and the actinides in our tests, it told rightly whether a magnet has a net moment or is an antiferromagnet in 29 of 41, and gave moments to 30 of 43 that have no magnetic order. Its competing phases and elements may have used any of our builds. Put on one zero, their energies agreed within 0.13 meV per atom in nine of ten, but about one magnetic run in fifty ended in another state."}, "notes": ["The moments are spins alone, and a site's is that within a sphere whose radius is about 0.4 of its atom's shortest bond.", "A label such as S1 counts that element's sites, in the structure's order.", "The values with spin–orbit coupling rest on a further run, with no atom moved and the spins started along c. All the others leave it out. A small change in an actinide's spin doesn't show that the coupling matters little.", "A partly filled 5f shell has several states in r²SCAN, and a calculation can end in one that is up to 0.1 eV per atom above the lowest, with another gap and another ranking of the magnetic orders.", "The moments on uranium are the spins alone, without the orbital moment, which opposes the spin and is usually as large or larger. The real moments on uranium, and their order, may be quite different, or they may vanish.", "r²SCAN puts the filled 5f levels of uranium too high and the empty ones too low, so the real gap may be much wider than r²SCAN's.", "With spin–orbit coupling a gap in r²SCAN+rVV10 is usually too narrow, so it needn't be nearer the real one than the gap without."], "caution": "Some of these results are doubtful; see the notes after them.", "structure": {"cell": {"a": 7.198, "b": 13.659, "c": 6.373, "beta": 110.41}, "sites": [["Li", "2a", 0, 0, 0], ["Li", "4g", 0, 0.3918, 0], ["Ba", "4h", 0, 0.176, 0.5], ["U", "2d", 0, 0.5, 0.5], ["S", "4i", 0.2629, 0, 0.7315], ["S", "8j", 0.217, 0.3634, 0.7677]], "relaxed_in": "r²SCAN+rVV10", "starting_structure": "a calculated one from the Alexandria database"}, "values": {"magnetic_order": "antiferromagnetic", "kind_of_order_is_decided_in_this_method": true, "net_moment_μB_per_formula_unit": 0.0, "site_moments_μB": {"U": [1.19, -1.19], "S1": [0.04, -0.04], "S2": [0.04, -0.04]}, "with_spin_orbit": {"sizes_of_spin_moments_μB": {"U": 1.09}}, "without_it_on_the_same_k_points": {"sizes_of_spin_moments_μB": {"U": 1.19}}, "list_of_orders": [{"order": "the ground state's order (spins opposed in all of the U–U pairs at 6.37 Å, none at 7.20 Å and none at 7.72 Å)", "energy_meV_per_magnetic_atom": -1.8}, {"order": "spins opposed in all of the U–U pairs at 6.37 Å, none at 7.20 Å and all at 7.72 Å", "energy_meV_per_magnetic_atom": -0.8}, {"order": "spins opposed in none of the U–U pairs at 6.37 Å, all at 7.20 Å and half at 7.72 Å", "energy_meV_per_magnetic_atom": -0.7}, {"order": "spins opposed in none of the U–U pairs at 6.37 Å, none at 7.20 Å and all at 7.72 Å", "energy_meV_per_magnetic_atom": -0.7}, {"order": "parallel spins", "energy_meV_per_magnetic_atom": 0}]}, "ground_state": {"method": "r²SCAN+rVV10", "program": "dft", "energy_above_hull_meV_per_atom": 65}, "notes_on_the_results": {"notes": ["By their coarse meshes of k-points, the list's energies can be several meV off.", "Spins are opposed in all of the U–U pairs at 6.37 Å and in none at 7.20 Å. The spins form alternating (001) layers, 6.0 Å apart. With its spins parallel, the net moment is 1.00 μB per formula unit, which counts the spin outside the spheres too.", "This is the lowest state found from seven collinear starts. The list's distances and energies, per U, are from rougher runs with fewer k-points, on the structure relaxed from parallel spins. With the full k-points, and relaxed only where that promised a gain, this state lies 1.7 meV per U below parallel spins. Relaxing this order promised next to no gain, so its structure is the one to which the parallel start relaxed. The list leaves out further states, from −0.4 up."]}}